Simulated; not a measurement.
{"formula": "Na(H3PO4)(HSO4)", "space_group": "P2_1", "property": "lattice thermal conductivity", "of": {"temperature_K": 600}, "method": {"name": "the phonons' Boltzmann equation with three-phonon, four-phonon and isotope scattering, and wave-like tunnelling between branches, on forces from r²SCAN+rVV10", "program": "The DFT code, phono3py 4.13 and FourPhonon 1.3, with our own scripts for the force constants", "known_error": "In our tests near 300 K, some in PBEsol, crystals that were too anharmonic for this method or had imaginary modes came out at 0.3 to 4 times the measured value."}, "notes": ["The crystal is taken as perfectly ordered, and any mixing of its elements on one kind of site, as in a solid solution, would usually lower the conductivity, and greatly if their masses differ widely.", "An element's sites are numbered in the order in which the structure lists them.", "Wavevectors q are in the reciprocal axes of the conventional cell.", "The remaining notes are on the crystal's structure and ground state.", "The gap in r²SCAN+rVV10 is typically 20 to 30% too narrow, by our tests."], "caution": "Some of these results are doubtful; see the notes after them.", "values": {"conductivity_W_per_m_K": null}, "structure": {"cell": {"a": 5.416, "b": 6.71, "c": 8.483, "beta": 96.43}, "sites": [["Na", "2a", 0.0133, 0, 0.4461], ["H", "2a", 0.0884, 0.6398, 0.927], ["H", "2a", 0.1552, 0.5504, 0.2476], ["H", "2a", 0.4325, 0.0427, 0.868], ["H", "2a", 0.4556, 0.516, 0.7761], ["P", "2a", 0.1235, 0.251, 0.8803], ["S", "2a", 0.4588, 0.2676, 0.3613], ["O", "2a", 0.0105, 0.6374, 0.2664], ["O", "2a", 0.0466, 0.7643, 0.9853], ["O", "2a", 0.1799, 0.4596, 0.8286], ["O", "2a", 0.2862, 0.2766, 0.4802], ["O", "2a", 0.2798, 0.7684, 0.5791], ["O", "2a", 0.3622, 0.1361, 0.9429], ["O", "2a", 0.3999, 0.0609, 0.2801], ["O", "2a", 0.3999, 0.4234, 0.2396]], "relaxed_in": "r²SCAN+rVV10", "starting_structure": "a calculated one from the Materials Project"}, "ground_state": {"method": "r²SCAN+rVV10", "program": "dft", "energy_above_hull_meV_per_atom": 0, "magnetic_order": "none"}, "notes_on_the_results": {"notes": ["The conductivity isn't settled, since the calculation gives its phonons a mean width of 32.5% of their frequencies, counting none as over 100%, which is too wide for the method, whose limit is 8%. That width may be the method's error, since the crystal has stiff bonds, with phonons up to 3173 cm⁻¹, and where such bonds swing, as in a molecular ion, this method can overstate four-phonon scattering. Without four-phonon scattering, whose calculated rates are unsure once they are so high, the mean width would be 7.4%. The fitted force constants give no imaginary phonon.", "Much of the heat would pass by tunnelling between modes, which this method overestimates in a crystal of weakly bound layers, chains or molecules. The solution itself came to 1.49 W/(m K), as a mean over directions. That and the figures below may be far off, and count as no values. In our tests, crystals that were too anharmonic mostly came out at 0.4 to 0.9 times their measured conductivities, but CuI at 4 times. The force constants were fitted to the forces in 142 randomly displaced supercells, with Born charges found by perturbation theory with r²SCAN.", "By direction, the solution came to 1.68 W/(m K) along a, 1.55 along b and 1.32 along c, and its principal values are 0.99, 1.55 and 1.92. The lowest lies 30° from the normal to a and b. The lowest isn't settled, since much of it is tunnelling between modes, which this method overestimates across weakly bound layers or chains.", "The heat capacity is 3.04 MJ/(m³ K). In displacements as large as classical thermal motion's, the cubic forces are 22% of the harmonic ones. The strongest bonds set that figure, which says little of a loosely held atom. Over all the modes, most of which carry little heat, the phonons' widths are on average 32.5% of their frequencies, and would be 7.4% without four-phonon scattering. Four-phonon collisions make 54% of the scattering of those that carry the heat.", "Half of the heat is carried by phonons below 47 cm⁻¹, and nine tenths below 488, in a spectrum that reaches 3173 and whose widest gap runs from 1392 to 2837. Half is carried by free paths of over 1.1 nm, in modes that hold 0.51% of the heat capacity. Half is carried by phonons that are faster than 2.2 km/s, and half by those that live longer than 0.42 ps. These medians follow whichever modes still carry the heat, so more scattering can raise them.", "By frequency, in steps of 200 cm⁻¹ from zero, the shares of the heat are 84, 5, 5, 0, 1 and 4%, with 1% above 1200. By branch, counted from the lowest at each wavevector, the first 6 carry 27, 20, 19, 2, 2 and 1%, and the other 84 together 29%.", "These are the 8 modes with the largest shares of the heat on this mesh of 175 wavevectors, each with its number of equivalent wavevectors, its frequency, speed and lifetime, and their joint share: branch 3 at q = (0, 0, 1/5), ×2, 32 cm⁻¹, 3.8 km/s, 1.6 ps, 5.4%; branch 1 at q = (1/7, 0, 0), ×2, 24 cm⁻¹, 2.8 km/s, 2.5 ps, 4.9%; branch 2 at q = (0, 0, 1/5), ×2, 23 cm⁻¹, 2.6 km/s, 2.9 ps, 4.5%; branch 1 at q = (1/7, 1/5, 0), ×4, 26 cm⁻¹, 2.7 km/s, 1.2 ps, 4.2%; branch 1 at q = (0, 0, 1/5), ×2, 20 cm⁻¹, 2.8 km/s, 2.3 ps, 4.1%; branch 3 at q = (0, 1/5, 0), ×2, 47 cm⁻¹, 4.1 km/s, 0.70 ps, 3.7%; branch 3 at q = (1/7, 0, 0), ×2, 39 cm⁻¹, 4.1 km/s, 0.61 ps, 2.7%; branch 2 at q = (1/7, 1/5, 0), ×4, 34 cm⁻¹, 2.3 km/s, 0.86 ps, 2.2%. The modes nearest Γ also stand for the longer waves that the mesh misses, so their shares, and those of the lowest frequencies, depend on the mesh. The four-phonon rates are sampled at random, so the lifetime and share of a mode that is scattered mostly that way can be far off.", "It would be 14% higher without four-phonon scattering, the same with one isotope of each element, and the same by relaxation times, which treat every collision as resisting the flow. Tunnelling between modes gives 93% of it, or 1.4 W/(m K), which is left out of the shares of the heat above. In grains of 100 nm, whose walls scatter every phonon, it is 1.48 W/(m K), or 99% as much. That includes 1.4 W/(m K) of tunnelling, which was calculated again with the walls' scattering added to the modes' widths. Of the heat in those grains, tunnelling aside, half is carried below 47 cm⁻¹ and nine tenths below 494, and the lowest three branches carry 65%. Tunnelling isn't calculated again for the mean values without four-phonon scattering and with one isotope of each element, but is held at 1.4 W/(m K).", "By the fitted force constants, the lowest optical mode at Γ is 63 cm⁻¹, with 83% of its kinetic energy on O (23% on O6 and 13% on O2); and the lowest mode of the waves that double the cell, at q = (0, 1/2, 0), is 41 cm⁻¹, with 64% of its kinetic energy on O (13% on O6 and 11% on O1), 13% on Na and 12% on P. A mode can be low because its atoms are heavy, so these shares needn't show which atom is held most loosely.", "At 600 K its phonons are strongly damped. Heat then also shifts their frequencies, which is left out, and can change the value by a third or more. The widths and the four-phonon share may be too high, and the conductivity too low, since the crystal has stiff bonds, with phonons up to 3173 cm⁻¹, and where such bonds swing, as in a molecular ion, this method can overstate four-phonon scattering. Hydrogen's zero-point motion is large, and its effect on the force constants is left out. In our test, r²SCAN gave LiH 1.5 times its measured conductivity, and NaH 3 times a pressed pellet's.", "A separate calculation of its harmonic spectrum, by frozen waves, found no imaginary mode at its own wavevectors."]}, "run_times": {"this_property": ["Drawing of randomly displaced supercells: 7 s on 4 vCPUs (AMD EPYC).", "r²SCAN+rVV10 single point, 146 runs: from 5 s (90 atoms, 4 k-points) to 28 s (150 atoms, 6 k-points) on 16 vCPUs (AMD EPYC), summing to 27 min.", "r²SCAN DFPT permittivity and Born charges with their ground state (30 atoms, 36 k-points, further k-points of its own for the field's response): 15 s on 16 vCPUs (AMD EPYC).", "phono3py and FourPhonon, phonon Boltzmann transport with three-phonon scattering and randomly sampled four-phonon processes, after a fit of force constants to given forces (30 atoms, 175 three-phonon q-points): 26 min on 32 vCPUs (AMD EPYC).", "Together these used 21 vCPU-hours."]}}